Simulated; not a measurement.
{"property": "energy of a planar fault", "host": "BeO", "host_structure": "wurtzite", "fault": "I1 stacking fault on (0 0 0 1)", "condition": "−2% of biaxial strain", "series": ["The I1 stacking fault on (0 0 0 1) in wurtzite BeO, by biaxial strain"], "definition": "The energy is the excess over the perfect crystal, for each unit of the fault's area. The strain lies in the fault's plane, and the crystal is free along the normal.", "method": "r²SCAN, with plane waves and PAW, in a periodic cell of 46 atoms with no vacuum, and one fault in its 51 Å. The stacking defines the structure, so none was searched for. The atoms and the cell relaxed along the normal, keeping the threefold symmetry. The plane waves faded out smoothly about a cutoff of 540 eV, with Gaussian smearing of 0.01 eV, and energies are taken to zero width. It was relaxed on 10×10×1 (generalised) k-points, and its energy is on 17×17×1 (generalised). The DFT code's search for lower electronic states ran on each final structure, and included magnetic ones. HSE06, PBEsol and LDA repeated it as single points on r²SCAN's structures, at 510, 510 and 510 eV. The structures were scaled by 1.000 for PBEsol and 0.990 for LDA, which brings the pure host to that functional's own volume. HSE06 took the coarser mesh, and its energies add r²SCAN's change from that to the finer one. TASK gave band edges alone. There is no spin–orbit coupling, and no vibration or temperature. Neighbours are listed out to 2.00 Å, or to 1.22 times the nearest one's distance if that is more.", "known_errors": "Against measured intrinsic, I2 and single Shockley faults in 20 semiconductors, the median error was 10% (6 mJ/m²) in r²SCAN, 11% in HSE06, 18% in PBEsol and 29% in LDA. r²SCAN missed by a factor of 1.7 to 4.6 in ZnO, where it was low, and in GaN, InN, BeO, ZnS and ZnSe, where it was high. Other stackings' energies weren't checked. Cells half as long again moved 14 faults' energies by 1.2 mJ/m² (0.5%) on average, and at most by 9 (2.5%). The effect of strain or of carriers hasn't been checked against measurements.", "fault_energy_mJ_per_m2": {"r2SCAN": 26.2, "HSE06": 31.5, "PBEsol": 23.5, "LDA": 20.8}, "agreement": "The methods agree on the sign. They span 10.7, or 42% of their mean size.", "band_edges": {"about": "These are one-electron levels of the repeated cell, with no exciton. Each shift is from the perfect crystal's edge, aligned by the atoms' potentials midway between faults, and a narrowing over the gap means that the bands overlap. r²SCAN looked for the edges at the crystal's valleys and along lines of the plane's zone, and the other functionals took its best k-points, which are in the cell's first two reciprocal vectors. A share is a level's within 5 Å of a fault's middle, where 17% of the atoms lie. A level that the fault binds weakly or repels depends on the faults' spacing, and on the field that their steps of potential leave between them. A shift away from the gap comes from the repetition, and a lone fault has none. Against 12 measured falls of an exciton's energy at stacking faults, HSE06's narrowing had a median error of 23% (0.03 eV). It was within 15% for six of seven faults in 4H-SiC and 78% too large for the (4,1) fault, and 31 to 52% too small in GaN, ZnO and GaAs. Other boundaries' levels weren't checked. Cells half as long again moved five narrowings by 0.02 eV (14%) on average, and more than doubled 3C-SiC's, which is polar.", "HSE06": {"perfect_gap_eV": 9.871, "narrowing_eV": 0.026, "last_filled_level": {"shift_eV": 0.017, "share_near_a_fault": 0.19, "k_in_the_plane": [0.0, 0.0]}, "first_empty_level": {"shift_eV": -0.008, "share_near_a_fault": 0.2, "k_in_the_plane": [0.0, 0.0]}}, "r2SCAN": {"perfect_gap_eV": 8.852, "narrowing_eV": 0.026, "last_filled_level": {"shift_eV": 0.018, "share_near_a_fault": 0.2, "k_in_the_plane": [0.0, 0.0]}, "first_empty_level": {"shift_eV": -0.008, "share_near_a_fault": 0.2, "k_in_the_plane": [0.0, 0.0]}}, "TASK": {"perfect_gap_eV": 10.212, "narrowing_eV": 0.033, "last_filled_level": {"shift_eV": 0.022, "share_near_a_fault": 0.2, "k_in_the_plane": [0.0, 0.0]}, "first_empty_level": {"shift_eV": -0.011, "share_near_a_fault": 0.22, "k_in_the_plane": [0.0, 0.0]}}, "agreement_on_the_narrowing": "The methods agree on the sign. They span 0.007, or 25% of their mean size."}, "rise_in_an_electron's_potential_energy_across_the_fault_towards_the_cation_face_eV": {"r2SCAN": -0.1, "HSE06": -0.099, "PBEsol": -0.101, "LDA": -0.1}, "at_the_fault_r2SCAN": {"energy_for_each_cell_of_the_plane_meV": 9.8, "area_of_that_cell_ang2": 6.02, "on_the_coarser_mesh_mJ_per_m2": 26.2, "expansion_along_the_normal_ang": 0.005, "layers_by_cubic_or_hexagonal_stacking": "hhhhhhhhhhhchhhhhhhhhhh", "nearest_inequivalent_atoms": [{"element": "Be", "height_ang": -5.23, "stacking": "hexagonal", "neighbours_ang": "3 O at 1.619, 1 O at 1.650", "bader_charge_e": 1.75}, {"element": "O", "height_ang": -3.58, "stacking": "hexagonal", "neighbours_ang": "3 Be at 1.619, 1 Be at 1.650", "bader_charge_e": -1.75}, {"element": "Be", "height_ang": -3.03, "stacking": "hexagonal", "neighbours_ang": "3 O at 1.619, 1 O at 1.650", "bader_charge_e": 1.75}, {"element": "O", "height_ang": -1.38, "stacking": "hexagonal", "neighbours_ang": "3 Be at 1.618, 1 Be at 1.650", "bader_charge_e": -1.75}, {"element": "Be", "height_ang": -0.83, "stacking": "cubic", "neighbours_ang": "3 O at 1.618, 1 O at 1.653", "bader_charge_e": 1.75}, {"element": "O", "height_ang": 0.82, "stacking": "cubic", "neighbours_ang": "3 Be at 1.620, 1 Be at 1.653", "bader_charge_e": -1.75}, {"element": "Be", "height_ang": 1.38, "stacking": "hexagonal", "neighbours_ang": "3 O at 1.620, 1 O at 1.649", "bader_charge_e": 1.75}, {"element": "O", "height_ang": 3.03, "stacking": "hexagonal", "neighbours_ang": "3 Be at 1.619, 1 Be at 1.649", "bader_charge_e": -1.75}, {"element": "Be", "height_ang": 3.58, "stacking": "hexagonal", "neighbours_ang": "3 O at 1.619, 1 O at 1.650", "bader_charge_e": 1.75}, {"element": "O", "height_ang": 5.23, "stacking": "hexagonal", "neighbours_ang": "3 Be at 1.619, 1 Be at 1.650", "bader_charge_e": -1.75}]}, "perfect_crystal_r2SCAN": {"space_group": "P6_3mc (186)", "unstrained_cell_to_which_the_indices_refer": {"a_ang": 2.691, "b_ang": 2.691, "c_ang": 4.371, "alpha": 90.0, "beta": 90.0, "gamma": 120.0}, "bulk_modulus_at_fixed_shape_and_sites_GPa": 225, "unstrained_gap_eV": 8.56, "stress_xx_yy_zz_GPa_tension_positive": [-12.2, -12.2, 0.0], "atoms": [{"element": "O", "neighbours_ang": "3 Be at 1.619, 1 Be at 1.650", "bader_charge_e": -1.75}, {"element": "Be", "neighbours_ang": "3 O at 1.619, 1 O at 1.650", "bader_charge_e": 1.75}]}, "structure_r2SCAN": {"space_group": "R3m (160)", "cell_ang": [[2.637, 0.0, 0.0], [1.319, 2.284, 0.0], [-1.319, 0.761, 50.606]], "atoms_ang": ["Be 0.000 0.000 -0.002", "O 1.319 2.284 1.648", "Be 1.319 0.761 2.198", "O 1.319 0.761 3.848", "Be 1.319 2.284 4.398", "O 1.319 2.284 6.048", "Be 1.319 0.761 6.598", "O 1.319 0.761 8.248", "Be 1.319 2.284 8.799", "O 1.319 2.284 10.448", "Be 1.319 0.761 10.999", "O 1.319 0.761 12.648", "Be 1.319 2.284 13.199", "O 1.319 2.284 14.848", "Be 1.319 0.761 15.399", "O 1.319 0.761 17.049", "Be 1.319 2.284 17.599", "O 1.319 2.284 19.249", "Be 1.319 0.761 19.799", "O 1.319 0.761 21.449", "Be 1.319 2.284 21.999", "O 1.319 2.284 23.649", "Be 1.319 0.761 24.197", "O 1.319 0.761 25.850", "Be 0.000 1.522 26.403", "O 0.000 1.522 28.052", "Be 1.319 0.761 28.603", "O 1.319 0.761 30.252", "Be 0.000 1.522 30.803", "O 0.000 1.522 32.452", "Be 1.319 0.761 33.003", "O 1.319 0.761 34.652", "Be 0.000 1.522 35.203", "O 0.000 1.522 36.853", "Be 1.319 0.761 37.403", "O 1.319 0.761 39.053", "Be 0.000 1.522 39.603", "O 0.000 1.522 41.253", "Be 1.319 0.761 41.803", "O 1.319 0.761 43.453", "Be 0.000 1.522 44.004", "O 0.000 1.522 45.653", "Be 1.319 0.761 46.204", "O 1.319 0.761 47.853", "Be 0.000 1.522 48.404", "O 0.000 1.522 50.053"]}, "run_times": ["r²SCAN relaxation of the perfect crystal, in the DFT code (4 atoms): 10 s on 8 vCPUs (AMD EPYC).", "r²SCAN relaxation of a fault, with single points of it and of the perfect crystal, in the DFT code (46 atoms): 266 s on 16 vCPUs (Intel Xeon Platinum 8488C).", "HSE06 single points on r²SCAN's structures, in the DFT code (46 atoms): 775 s on 16 vCPUs (Intel Xeon Platinum 8488C).", "PBEsol search for the perfect crystal's volume, in the DFT code (4 atoms): 4 s on 8 vCPUs (AMD EPYC).", "PBEsol single points on r²SCAN's structures, in the DFT code (46 atoms): 100 s on 16 vCPUs (Intel Xeon).", "LDA search for the perfect crystal's volume, in the DFT code (4 atoms): 4 s on 8 vCPUs (AMD EPYC).", "LDA single points on r²SCAN's structures, in the DFT code (46 atoms): 79 s on 16 vCPUs (Intel Xeon 6975P-C).", "TASK single points on r²SCAN's structures, in the DFT code (46 atoms): 128 s on 16 vCPUs (Intel Xeon 6975P-C)."]}